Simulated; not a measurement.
{"formula": "Ga2GeSe", "space_group": "I-42d", "property": "point defect", "of": {"defect": "Fe on Ga's site"}, "method": {"name": "r²SCAN supercell at one k-point, searched from several starting structures in PBEsol, corrected for its size, and set against HSE06's band edges", "program": "VASP 6.6.1, with our DFT code for the band edges and the permittivity, and pydefect 0.10.1 for the correction", "known_error": "Twenty-nine levels of Ti to Cu, nearly all in tetrahedral semiconductors, were 0.2 eV from measured ones on average, but both in gaps of over 3.5 eV were 0.8 too high; formation energies were 0.5 eV off for Schottky and Frenkel pairs, nearly all in halides, and a like calculation of neutral oxygen vacancies was 0.8 eV off."}, "notes": ["Charges from +1 to −3 were calculated, in a supercell of 48 atoms whose images lie 10.7 Å apart. There, at one mean-value k-point, away from Γ, VASP relaxed 24 defect structures with PBEsol, and then, with r²SCAN, the best at each charge that the defect held. A relaxation stops, often at its first step in the second functional, once it is predicted to gain under 4 meV more in the first or 8 meV in the second, and that gain is counted. One that runs out of steps may have up to 50 meV left. The size correction (after Kumagai and Oba) uses a static permittivity of 15.5 to 16.4 by axis.", "Where Fe has a partly filled d or f shell, its levels are less sure, since r²SCAN misplaces such a shell.", "Only the nearest neighbours are listed, so longer bonds may be left out."], "caution": "Some of these results are doubtful; see the notes after them.", "values": {"host_band_gap_eV": 1.2, "stable_charges": [0, -1], "further_charges_may_be_stable": true, "transition_levels": [{"charges": "0/-1", "above_valence_band_eV": 0.72, "below_conduction_band_eV": 0.47}], "formation_energy_with_fermi_level_at_valence_band_top_eV": {"0": 1.92, "-1": 2.64, "-2": 4.19}, "formation_energy_with_fermi_level_in_mid_gap_eV": 1.92, "growth_for_these_energies": {"favours_the_defect": "most", "chemical_potentials_from_elements_at_0_K_eV": {"Fe": -0.34, "Ga": -0.03}, "in_equilibrium_with": ["elemental Ge", "solid GaSe from the Materials Project", "solid FeGa₃ from the Materials Project"]}, "unpaired_electrons": {"0": 5, "-1": 4}, "capture_of_a_carrier": {"charge_before": -1, "captures": "hole", "zero_phonon_line_eV": 0.72, "relaxation_energy_eV": 0.09, "mean_phonon_energy_meV": null, "huang_rhys_factor": null, "classical_barrier_to_nonradiative_capture_eV": null, "emission_peak_if_radiative_eV": 0.64, "emission_width_at_300_K_eV": 0.16}}, "structure": {"cell": {"a": 5.728, "c": 11.579}, "sites": [["Ga", "8d", 0.2283, 0.25, 0.125], ["Ge", "4a", 0, 0, 0], ["Se", "4b", 0, 0, 0.5]], "relaxed_in": "r²SCAN", "starting_structure": "a calculated one from the Alexandria database"}, "ground_state": {"method": "r²SCAN", "program": "our DFT code", "energy_above_hull_meV_per_atom": 0, "magnetic_order": "none"}, "notes_on_the_results": {"notes": ["Aligned by the mean electrostatic potential, HSE06's valence-band top lies 0.15 eV below r²SCAN's, and its conduction-band bottom 0.22 eV above r²SCAN's, whose gap is 0.83 eV with the supercell's settings. Unless it is said below, a deep level stays put while those edges move, so its depth changes by that edge's shift.", "At a charge of −1, with four unpaired electrons and 91% of the atoms' spin on one Fe, it has 2 Ge at 2.41 Å and 2 Se at 2.45 Å, where Ga had 2 Ge at 2.42 Å and 2 Se at 2.56 Å, and lies 0.3 Å off the site. At a charge of 0, with five unpaired electrons and 83% of the atoms' spin on one Fe, it has 2 Ge at 2.43 Å and 2 Se at 2.46 Å, where Ga had 2 Ge at 2.42 Å and 2 Se at 2.56 Å.", "At a charge of −1 the defect can capture a hole from the valence-band top, which frees 0.72 eV. The atoms then move, by 1.6 amu^½ Å in mass-weighted distance, and give 0.09 eV to phonons, so the emission peaks at 0.64 eV. Of that relaxation, 0.03 eV is the correction for the cell's size, mostly for the ions' polarisation beyond it. The motion and its forces are only those within the cell. They relax too little within the cell for the phonons' energy to be told from noise, but by a classical estimate the band is 0.16 eV wide at half its height at 300 K. As it came, that energy is 19 meV, for a Huang–Rhys factor of 4.6, which is only for information. The two states' parabolas cross 1.1 eV up, which is the classical barrier to capture without light. Any error in HSE06's gap passes into these energies. This isn't the light of a transition within Fe's own d or f shells, which wasn't calculated. With so little relaxation the barrier can't be told from noise either. In our tests in GaN, this method's emission peaks were 0.15 to 0.9 eV too low.", "These further numbers aren't settled. A state at a charge of +1 isn't counted, since a carrier is too loosely held for this method to be trusted on its energy. If it is counted, then by r²SCAN's own states, at +1, 0, −1, −2 and −3, (+1/0) lies 0.14 eV above the valence-band top. A carrier in a wide orbital is counted from its band edge there, and moves with it from r²SCAN to HSE06. The energy of so spread a hole depends on the cell. At its one k-point, the perfect crystal's highest filled level lies 0.16 eV below the valence-band top.", "The remaining notes are on the crystal's structure and ground state.", "At its size, the gap in r²SCAN is typically 20 to 40% too narrow, by our tests, and can be under half the real one."]}, "run_times": {"this_property": ["Our DFT code, r²SCAN single point (8 atoms, 75 k-points): 15 s on 4 vCPUs (Intel Xeon).", "Our DFT code, HSE06 single point with band energies (8 atoms, 75 k-points, bands at 1 k-point): 26 s on 16 vCPUs (AMD EPYC).", "Our DFT code, r²SCAN single point with band energies (8 atoms, 5×5×5 k-mesh, bands at 4 k-points): 10 s on 4 vCPUs (AMD EPYC).", "Our DFT code, r²SCAN DFPT Γ-point phonons, permittivity and Born charges with their ground state (8 atoms, 147 k-points, further k-points of its own for the field's response): 79 s on 16 vCPUs (AMD EPYC).", "pydefect, finite-size charge corrections, 25 runs: 2 to 3 s each on 4 vCPUs, summing to 67 s.", "Its runs, timed or not, include those on the perfect crystal, and any on an element, but not those behind its hull of competing phases."]}}